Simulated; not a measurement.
{"formula": "Ni4InSe8", "space_group": "F-43m", "property": "magnetic moments under pressure", "method": {"name": "r²SCAN, from cells of slightly less and more volume with the shape and atoms relaxed, at 0 K", "program": "dft", "known_error": "In our tests of r²SCAN on three strongly magnetic metals, the net moment's fall with pressure was within 12% of the measured one in two of them, but three times too small in YFe₂, and in 29 crystals whose d ln m/d ln V was 1 or more, another meta-GGA found no magnetic order in half, and typically differed by a factor of two in the rest."}, "notes": ["The remaining notes are on the crystal's structure and ground state.", "Without a U, r²SCAN can turn an insulating sulfide or selenide with moments into a metal, as r²SCAN did GaV₄S₈ in our tests, though most such metals had no gap in HSE06 either.", "r²SCAN can give a metal moments that are too large, or that the real one lacks, and can choose the wrong order."], "values": {"log_moment_slope_with_log_volume": 0.81, "hydrostatic_bulk_modulus_GPa": 60.7}, "structure": {"cell": {"a": 10.349}, "sites": [["Ni", "16e", 0.3806, 0.3806, 0.3806], ["In", "4a", 0, 0, 0], ["Se", "16e", 0.1423, 0.1423, 0.1423], ["Se", "16e", 0.6115, 0.6115, 0.6115]], "relaxed_in": "r²SCAN", "starting_structure": "a calculated one from the Alexandria database"}, "ground_state": {"method": "r²SCAN", "program": "dft", "energy_above_hull_meV_per_atom": 73, "magnetic_order": "ferromagnetic"}, "notes_on_the_results": {"notes": ["With 2% less and more volume (steps of 0.02 in ln V), and the shape and atoms relaxed, in the same magnetic order, the pressure changes by +1.27 and −1.16 GPa, which is a bulk modulus of 60.7 GPa.", "The integral of the spin density's size, which is 0.27 μB per atom, changes by −1.54% when squeezed and by +1.69% when stretched, so d ln m/d ln V is 0.81. The net moment changes by −0.010 and +0.009 μB per formula unit."]}, "run_times": {"this_property": ["r²SCAN relaxation in a fixed cell, 3 runs (13 atoms, 7×7×7 k-mesh, spin-polarised): from 30 s (3 steps) to 60 s (4 steps) on 16 vCPUs (Intel Xeon), summing to 2.4 min."]}}